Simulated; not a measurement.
{"formula": "C4H8F2O6Pb2S2", "space_group": "C2/c", "property": "refractive index and optical absorption", "method": {"name": "r²SCAN with spin–orbit coupling, by independent particles, with the shift that would give HSE06's gap without the coupling, and without excitons, local fields or phonons", "program": "dft", "known_error": "In our tests it missed 15 measured gaps of compounds of Tl, Pb or Bi by 0.4 eV on average, mostly too low, and eight refractive indices were 4% too high."}, "notes": ["Each transition is smeared by 0.1 eV, which limits how well an onset is placed.", "In our tests on five halides of Tl or Pb, HSE06's gap with the coupling was 0.4 to 1.0 eV narrower than the measured one.", "The remaining notes are on the crystal's structure and ground state.", "The gap in r²SCAN+rVV10 is typically 20 to 30% too narrow, by our tests.", "With spin–orbit coupling a gap in r²SCAN+rVV10 is usually too narrow, so it needn't be nearer the real one than the gap without."], "values": {"refractive_index_at_long_wavelengths": 1.76, "electronic_permittivity": 3.1, "refractive_index_at_589_nm": 1.79, "refractive_index_at_589_nm_by_polarisation": {"along b": 1.78, "nearly perpendicular to the ab plane": 1.79, "at 3° from a": 1.8}, "birefringence_at_long_wavelengths": 0.012, "birefringence_at_589_nm": 0.012, "abbe_number": 40, "onset_of_direct_absorption_at_1_per_μm_eV": 5.35, "onset_above_band_gap_eV": 0.04, "onset_of_direct_absorption_at_10_per_μm_eV": 5.4, "direct_absorption_at_589_nm_per_μm": 0, "efficiency_of_an_ideal_solar_cell_0.5_μm_thick_by_direct_absorption_percent": 0.0}, "structure": {"cell": {"a": 26.569, "b": 4.567, "c": 8.714, "beta": 97.57}, "sites": [["Pb", "8f", 0.2041, 0.0159, 0.3571], ["H", "8f", 0.0256, 0.2754, 0.1153], ["H", "8f", 0.0292, 0.2759, 0.9152], ["H", "8f", 0.0698, 0.234, 0.6414], ["H", "8f", 0.0731, 0.2336, 0.4389], ["C", "8f", 0.0251, 0.4181, 0.0141], ["C", "8f", 0.0701, 0.3728, 0.5394], ["O", "8f", 0.1249, 0.2482, 0.2082], ["O", "8f", 0.1297, 0.2535, 0.9313], ["O", "8f", 0.1699, 0.3555, 0.5951], ["S", "8f", 0.1281, 0.431, 0.0714], ["F", "8f", 0.2481, 0.4623, 0.8759]], "relaxed_in": "r²SCAN+rVV10", "starting_structure": "a measured one from the Crystallography Open Database"}, "ground_state": {"method": "r²SCAN+rVV10", "program": "dft", "energy_above_hull_meV_per_atom": 115, "magnetic_order": "none"}, "notes_on_the_results": {"notes": ["Every transition is moved up by 0.87 eV, which without the coupling would make the least direct gap 5.92 eV, as in HSE06. The coupling narrows r²SCAN's least direct gap by 0.57 eV, to 4.48 eV, which the shift makes 5.35 eV. It narrows r²SCAN's band gap by 0.60 eV, and the same change turns the 5.91 eV in HSE06 into 5.31 eV.", "Up to 12 eV, the mean ε₂, smoothed, has peaks of 2.3 at 6.3 eV, 3.0 at 8.2 eV and 3.6 at 10.4 eV.", "Without the coupling, by the same functional and shift, absorption would reach 1 per μm at 5.92 eV, which is 0.01 eV above its band gap of 5.91 eV; the index at 589 nm would be 1.77; the Abbe number would be 45.4; a film's efficiency would be 0.0%."]}, "run_times": {"this_property": ["r²SCAN single point, 2 runs (48 atoms): 11 s (25 k-points) and 19 s (96 k-points) on 16 vCPUs (AMD EPYC).", "r²SCAN single point with band energies, 2 runs (48 atoms, 25 k-points): 15 s (bands at 22 k-points) and 20 s (bands at 54 k-points) on 16 vCPUs (AMD EPYC).", "HSE06 single point with band energies (48 atoms, 15 k-points, bands at 4 k-points): 50 s on 16 vCPUs (AMD EPYC).", "r²SCAN+SOC single point with band energies (48 atoms, 25 k-points, with a search for the band edges over many further k-points): 2.5 min on 16 vCPUs (AMD EPYC).", "r²SCAN+SOC single point with independent-particle optics (48 atoms, 64 k-points, 512-point k-mesh for the optics, 246 empty bands): 96 min on 32 vCPUs (AMD EPYC).", "r²SCAN single point with independent-particle optics, 2 runs (48 atoms, 123 empty bands): 5.9 min (36 k-points) and 12 min (64 k-points, 512-point k-mesh for the optics) on 16 vCPUs.", "Together these used 57 vCPU-hours."]}}